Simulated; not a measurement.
{"formula": "SrYAgSeS2", "space_group": "Cmcm", "property": "effective masses", "method": {"name": "r²SCAN without spin–orbit coupling or phonons, as the bare bands' conductivity masses, averaged over each edge's carriers at 300 K", "program": "The DFT code and BoltzTraP2 26.3.1", "known_error": "In our tests against HSE06 with spin–orbit coupling, r²SCAN's mean masses were 8% off for the electrons of 12 semiconductors and 13% off for the holes of nine, which were mostly too light."}, "notes": ["A carrier's mass is the harmonic mean over directions.", "The distance to the next band is the least at one k-point, among the states within 0.1 eV of the edge.", "Coordinates of k are in the reciprocal axes of the conventional cell.", "The remaining notes are on the crystal's structure and ground state.", "r²SCAN puts Cu's and Ag's filled d levels too high, so such a compound's gap is typically 0.6 to 1.1 eV too narrow, and can close."], "structure": {"cell": {"a": 4.06, "b": 13.579, "c": 10.621}, "sites": [["Ag", "4c", 0, 0.4747, 0.25], ["Sr", "4c", 0, 0.765, 0.25], ["Y", "4a", 0, 0, 0], ["Se", "4c", 0, 0.0961, 0.25], ["S", "8f", 0, 0.3667, 0.0605]], "relaxed_in": "r²SCAN", "starting_structure": "a calculated one from the Open Quantum Materials Database"}, "values": {"electron_mass_mₑ": 0.84, "electron_masses_by_direction_mₑ": {"along a": 0.45, "along c": 1.3, "along b": 1.7}, "electron_density_of_states_mass_mₑ": 0.99, "effective_density_of_conduction_states_at_300_K_per_cm3": 2.5e+19, "conduction_bottom_at": "zone-boundary point k = (0, 1, 0)", "distance_to_the_next_conduction_band_eV": 0.19, "hole_mass_mₑ": 1.0, "hole_masses_by_direction_mₑ": {"along a": 0.71, "along c": 0.74, "along b": 4.3}, "hole_density_of_states_mass_mₑ": 1.7, "effective_density_of_valence_states_at_300_K_per_cm3": 5.5e+19, "valence_top_at": "Γ", "distance_to_the_next_valence_band_eV": 0.0}, "ground_state": {"method": "r²SCAN", "program": "dft", "energy_above_hull_meV_per_atom": 70, "magnetic_order": "none"}, "run_times": {"this_property": ["r²SCAN single point with band energies (12 atoms, 48 k-points, bands at 42 k-points): 21 s on 4 vCPUs (AMD EPYC).", "r²SCAN single point with band energies, 5 runs (12 atoms, 48 k-points): from 11 s (bands at 178 k-points) to 15 s (bands at 320 k-points) on 16 vCPUs (AMD EPYC), summing to 63 s.", "BoltzTraP2, band interpolation and Boltzmann transport (12 atoms, 6 bands, 560 irreducible k-points): 16 s on 4 vCPUs (AMD EPYC).", "Together these used 19 vCPU-minutes."]}}